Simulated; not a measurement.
{"formula": "C6H10CdCl4N2", "space_group": "P2_1/c", "property": "Seebeck coefficient against doping and temperature", "of": {"carriers": "electrons"}, "method": {"name": "Boltzmann equation at a constant relaxation time, on r²SCAN's bands with spin–orbit coupling and without rVV10", "program": "The DFT code and BoltzTraP2 26.3.1", "known_error": "In our only tests with gaps over 1 eV in r²SCAN, on three oxides and TiCoSb, whose gaps reach 2.2 eV, it fell short of all 14 measured coefficients, typically by a third. Our checks add no k-points between the lines that a note describes, so a value can occasionally be off by several times what they show, above all where many bands cross near an edge, as in a supercell."}, "notes": ["Each mass is that of one parabolic band with as many electrons and the same conductivity or Seebeck coefficient.", "The values without an axis are for grains of all orientations side by side. In so low a symmetry the axes are the conductivity's principal ones, which are found anew at each doping and temperature.", "While one sign of carrier conducts, the coefficient depends on how the relaxation time changes with energy, and not on its length. The second set of values has scattering in proportion to the density of states, which in doped crystals missed measurements by more, nearly always falling short, and sometimes had the wrong sign.", "The highest power factor is sought among the dopings of 10¹⁷ to 10²¹ per cm³ that give the coefficient the carriers' own sign, and leave the Fermi level within 0.5 eV of the gap.", "Doping only moves the Fermi level in the static crystal's bands, which is crude at 10²¹ per cm³. Phonon drag and polarons are left out, and whether the crystal can be so doped or so heated isn't calculated.", "The remaining notes are on the crystal's structure and ground state.", "The gap in r²SCAN+rVV10 is typically 20 to 30% too narrow, by our tests."], "values": {"net_doping_per_cm3": [1e+18, 1e+19, 1e+20, 1e+21], "seebeck_coefficient_microvolt_per_K": {"300 K": [-523, -327, -144, -7], "600 K": [-601, -403, -209, -44], "900 K": [-657, -459, -263, -88]}, "seebeck_coefficient_with_scattering_by_density_of_states_microvolt_per_K": {"300 K": [-474, -279, -109, 48], "600 K": [-560, -362, -170, 7], "900 K": [-617, -419, -223, -40]}, "seebeck_coefficient_by_axis_microvolt_per_K": {"best conducting": {"300 K": [-523, -326, -143, 3], "600 K": [-598, -400, -205, -35], "900 K": [-652, -454, -258, -82]}, "second": {"300 K": [-530, -333, -148, -1], "600 K": [-603, -405, -210, -40], "900 K": [-657, -459, -263, -87]}, "third": {"300 K": [-504, -308, -131, -50], "600 K": [-610, -412, -225, -81], "900 K": [-676, -478, -284, -111]}}, "conductivity_over_relaxation_time_1e18_per_ohm_m_s": {"300 K": [0.024, 0.24, 2.3, 11], "600 K": [0.019, 0.19, 1.7, 8.6], "900 K": [0.012, 0.12, 1.1, 6.3]}, "conductivity_over_relaxation_time_by_axis_1e18_per_ohm_m_s": {"best conducting": {"300 K": [0.035, 0.35, 3.3, 14], "600 K": [0.027, 0.27, 2.5, 12], "900 K": [0.017, 0.16, 1.5, 8.6]}, "second": {"300 K": [0.028, 0.28, 2.8, 13], "600 K": [0.023, 0.23, 2.2, 10], "900 K": [0.014, 0.14, 1.3, 7.8]}, "third": {"300 K": [0.0085, 0.084, 0.71, 5.4], "600 K": [0.0063, 0.062, 0.58, 3.8], "900 K": [0.0042, 0.042, 0.4, 2.7]}}, "fermi_level_above_the_conduction_band_bottom_eV": {"300 K": [-0.09, -0.03, 0.05, 0.23], "600 K": [-0.25, -0.13, 0.0, 0.19], "900 K": [-0.44, -0.26, -0.08, 0.14]}, "conductivity_mass_in_electron_masses": {"300 K": [1.2, 1.2, 1.2, 2.6], "600 K": [1.5, 1.5, 1.6, 3.3], "900 K": [2.4, 2.4, 2.6, 4.4]}, "seebeck_mass_in_electron_masses": {"300 K": [1.3, 1.3, 1.2, null], "600 K": [1.2, 1.2, 1.1, 0.73], "900 K": [1.2, 1.2, 1.2, 1.0]}, "highest_power_factor_over_relaxation_time_1e10_W_per_m_K2_s": {"300 K": 4.7, "600 K": 7.8, "900 K": 8.8}, "doping_at_that_power_factor_per_cm3": {"300 K": 9e+19, "600 K": 1e+20, "900 K": 3e+20}, "seebeck_coefficient_at_that_power_factor_microvolt_per_K": {"300 K": -155, "600 K": -181, "900 K": -188}, "gap_of_these_bands_eV": 4.2}, "structure": {"cell": {"a": 10.398, "b": 7.354, "c": 7.246, "beta": 94.05}, "sites": [["N", "4e", 0.2376, 0.0348, 0.5696], ["H", "4e", 0.177, 0.552, 0.9916], ["H", "4e", 0.2102, 0.1682, 0.5386], ["H", "4e", 0.2235, 0.0182, 0.7095], ["H", "4e", 0.3356, 0.6892, 0.8257], ["H", "4e", 0.4327, 0.2156, 0.7382], ["Cd", "2a", 0, 0, 0], ["C", "4e", 0.3731, 0.0134, 0.5354], ["C", "4e", 0.4081, 0.6079, 0.9016], ["C", "4e", 0.4629, 0.1216, 0.6346], ["Cl", "4e", 0.0356, 0.6979, 0.8066], ["Cl", "4e", 0.2436, 0.0457, 1.0045]], "relaxed_in": "r²SCAN+rVV10", "starting_structure": "a measured one from the Crystallography Open Database"}, "ground_state": {"method": "r²SCAN+rVV10", "program": "dft", "energy_above_hull_meV_per_atom": 124, "magnetic_order": "none"}, "notes_on_the_results": {"notes": ["The bands have a gap of 4.20 eV, against a gap of 4.20 eV without spin–orbit coupling.", "Within 0.3 eV of their bottom, the conduction bands have minima at Γ (one valley), at Γ (one valley, 0.29 eV higher) and at the zone-boundary point k = (0, 0.5, 0.5) (one valley, 0.30 eV higher). Here k is in the reciprocal axes of the conventional cell. Valleys with a barrier of under 15 meV between them count as one. Where two bands cross, the interpolation can make the crossing look like a valley.", "The sums count the calculated bands' states within 1.2 eV of the band edges, with BoltzTraP2's limit on the Fermi function's argument (fd._FD_XMAX) set to 60. For the second set, our script finds the mean squared velocity at each energy in bins of 0.005 meV, on up to eight randomly shifted k-meshes.", "BoltzTraP2 interpolated the bands from 346 k-points that symmetry leaves distinct, and misses further points near the edges by about 1 meV. The crystal's lattice planes lie up to 10.4 Å apart, so each k-point near a band edge was put on a line of 12 across the zone, at right angles to those planes. As a check, the sums were repeated with lines of half as many, and with a Fourier series that is smoother from one line to the next, each time with other random shifts. That changes the given tables of Seebeck coefficients and conductivities by 2% or less, with a coefficient's size taken as at least 86 μV/K and at most 500. A Seebeck mass is also null where the coefficient is under 10 μV/K in size."]}, "run_times": {"this_property": ["r²SCAN single point, 2 runs (46 atoms): 9 s (24 k-points) and 15 s (72 k-points) on 16 vCPUs.", "r²SCAN single point with band energies, 2 runs (46 atoms, 24 k-points): 11 s (bands at 20 k-points) and 16 s (bands at 53 k-points) on 16 vCPUs (AMD EPYC).", "r²SCAN+SOC single point with band energies, 3 runs (46 atoms, 24 k-points): from 11 s (bands at 5 k-points) to 61 s (bands at 111 k-points) on 16 vCPUs (AMD EPYC), summing to 1.8 min.", "r²SCAN+SOC single point with band energies, 2 runs (46 atoms, 24 k-points): 2.2 min (bands at 118 k-points) and 5.1 min (bands at 117 k-points) on 16 vCPUs (Intel Xeon).", "BoltzTraP2, band interpolation and Boltzmann transport, 3 runs (46 atoms, 23 bands): from 16 s (187 irreducible k-points) to 19 s (346 irreducible k-points) on 4 vCPUs (AMD EPYC), summing to 51 s.", "BoltzTraP2, band interpolation and search for valleys (46 atoms, 23 bands, 117 irreducible k-points): 2 s on 4 vCPUs (Intel Xeon).", "Together these used 2.7 vCPU-hours."]}}